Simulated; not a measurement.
{"formula": "La5Ge2As", "space_group": "I4/mcm", "property": "Bader charges", "method": {"name": "r²SCAN, with Bader's analysis of the density", "program": "our DFT code", "known_error": "In our tests on over 100 crystals, our DFT code's and VASP's mean charges of an element differed by 0.01 e in the median, and by about 0.3 e at most, in perchlorates, where our DFT code's match a calculation with all the electrons."}, "notes": ["Sites are numbered by element in the order of the structure's list, and are given only where an element's atoms differ by 0.05 e or more.", "A Bader charge is not an oxidation state: in a salt it's usually smaller, and in an alloy it also counts how the atoms share the space.", "Our own script averages the atoms' charges, and gives any maximum of the density on a bond between two like atoms of a non-metal or metalloid to those atoms.", "Electrons between the atoms, as in an electride, count as an atom's unless the density has a maximum there.", "The remaining notes are on the crystal's structure and ground state.", "r²SCAN can give a metal moments that are too large, or that the real one lacks, and can choose the wrong order."], "caution": "The crystal's structure or ground state is in some doubt; see the notes after the results.", "structure": {"cell": {"a": 8.13, "c": 13.911}, "sites": [["La", "4c", 0, 0, 0], ["La", "16l", 0.1693, 0.6693, 0.1479], ["Ge", "8h", 0.3714, 0.8714, 0], ["As", "4a", 0, 0, 0.25]], "relaxed_in": "r²SCAN", "starting_structure": "a calculated one from the Alexandria database"}, "values": {"mean_charges_e": {"La": 1.04, "Ge": -1.66, "As": -1.85}, "charges_of_unlike_sites_e": {"La1": 1.1, "La2": 1.02}, "mean_basin_volumes_Å3": {"La": 26.9, "Ge": 30.1, "As": 35.0}}, "ground_state": {"method": "r²SCAN", "program": "our DFT code", "energy_above_hull_meV_per_atom": 91, "magnetic_order": "antiferromagnetic", "kind_of_order_is_decided_in_this_method": false}, "notes_on_the_results": {"notes": ["The remaining notes are on the crystal's structure and ground state.", "The magnetic order is undecided, since the lowest states are too close to rank with confidence."]}, "run_times": {"this_property": ["Our DFT code, r²SCAN single point with Bader charges (32 atoms, 100 k-points, spin-polarised): 99 s on 16 vCPUs (Intel Xeon)."]}}